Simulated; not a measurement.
{"formula": "MgHgSi2P4", "space_group": "I-4", "property": "point defect", "of": {"defect": "Mg on Hg's site"}, "method": {"name": "HSE06 supercell at one k-point, with the atoms held where r²SCAN left them after a search in PBEsol, and corrected for its size", "program": "VASP 6.6.1, with our DFT code for the band gap and the permittivities, and pydefect 0.10.1 for the correction"}, "notes": ["Charges from +2 to −2 were calculated, in a supercell of 48 atoms whose images lie 10.4 Å apart. There, at one mean-value k-point, away from Γ, VASP relaxed 15 defect structures with PBEsol, and then, with r²SCAN, the best at each charge that the defect held. A relaxation stops, often at its first step in the second functional, once it is predicted to gain under 4 meV more in the first or 8 meV in the second, and that gain is counted. One that runs out of steps may have up to 50 meV left. The size correction (after Kumagai and Oba) uses a static permittivity of 12.2 to 13.0 by axis.", "VASP then ran HSE06 on one of the defect's structures and on the perfect cell, with the atoms held. Those are the states that were stable in r²SCAN or might become so, and the hybrid hasn't tested any other charge. The valence-band top is the perfect cell's highest level, moved by r²SCAN's step from its k-point to the true top, and the gap of 2.2 eV is HSE06's by our DFT code. These values leave out spin–orbit coupling, which hardly changes the ground state's gap.", "An electron that might trap itself beside it wasn't sought. Only the nearest neighbours are listed, so longer bonds may be left out.", "The remaining notes are on the crystal's structure and ground state.", "The gap in r²SCAN is typically 20 to 30% too narrow, by our tests."], "values": {"host_band_gap_eV": 2.2, "stable_charges": [0], "transition_levels": []}, "structure": {"cell": {"a": 5.675, "c": 10.427}, "sites": [["Mg", "2a", 0, 0, 0], ["Hg", "2c", 0, 0.5, 0.25], ["Si", "2b", 0, 0, 0.5], ["Si", "2d", 0, 0.5, 0.75], ["P", "8g", 0.2064, 0.7467, 0.6231]], "relaxed_in": "r²SCAN", "starting_structure": "a calculated one from the Open Quantum Materials Database"}, "ground_state": {"method": "r²SCAN", "program": "our DFT code", "energy_above_hull_meV_per_atom": 0, "magnetic_order": "none"}, "notes_on_the_results": {"notes": ["The defect is neutral at every Fermi level, with no level found in the gap. No positive state was found to be stable in the gap. No negative state was found to be stable in the gap.", "Counting from the valence-band top, the study from r²SCAN's energies, in the same gap, has no level in the gap.", "At a charge of 0, it has 4 P at 2.53 Å, where Hg had 4 P at 2.57 Å."], "on_the_method": {"known_error": "This sort of defect wasn't checked systematically, but donors' levels deeper than 0.1 eV were 0.3 eV from measured ones on average, and anion vacancies' 0.5 eV."}}, "run_times": {"this_property": ["Our DFT code, r²SCAN single point (8 atoms, 4×4×4 k-mesh): 7 s on 4 vCPUs (AMD EPYC).", "Our DFT code, HSE06 single point with band energies (8 atoms, 4×4×4 k-mesh, bands at 6 k-points): 59 s on 16 vCPUs (AMD EPYC).", "Our DFT code, r²SCAN single point with band energies (8 atoms, 5×5×5 k-mesh, bands at 4 k-points): 7 s on 4 vCPUs (AMD EPYC).", "Our DFT code, r²SCAN DFPT Γ-point phonons, permittivity and Born charges with their ground state (8 atoms, 5×5×5 k-mesh, further k-points of its own for the field's response): 32 s on 16 vCPUs (AMD EPYC).", "pydefect, finite-size charge corrections, 13 runs: 2 s each on 4 vCPUs (AMD EPYC), summing to 26 s.", "Its runs, timed or not, include those on the perfect crystal, and the semilocal search for the defect's structures."]}}